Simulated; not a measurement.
{"formula": "YCoRh2B", "space_group": "P4/mmm", "property": "electric field gradients and quadrupole couplings", "method": {"name": "r²SCAN", "program": "dft", "known_error": "In our tests on 74 crystals, none a known magnet or with a U, 83 quadrupole couplings lay typically 10% from the measured ones, but small ones can be far off, and in four salts with nearly degenerate d orbitals Fe's Mössbauer splittings were mostly 1.6 to 3 times too large."}, "notes": ["The gradients are for atoms at rest. Vzz is the tensor's principal value of largest size. A coupling is the size of eQVzz/h, for the isotope's tabulated quadrupole moment Q (Stone, IAEA, INDC(NDS)-0833, 2021).", "The gradients are those of the magnetic state, whose order, uneven filling of the orbitals or slight distortion can give a site a gradient or an asymmetry that the structure's symmetry forbids. Where it makes a site's atoms differ, the largest is given. An NQR line leaves out the hyperfine field of that order, which would split it.", "The remaining notes are on the crystal's structure and ground state.", "r²SCAN puts the magnetic metals Cr, Fe and Co too low in energy beside many of their compounds, so one that has been made can seem unstable, most of all where that element is among its competing phases.", "r²SCAN can give a metal moments that are too large, or that the real one lacks, and can choose the wrong order."], "caution": "Some of these results are doubtful; see the notes after them.", "values": {"sites": {"Y": {"Vzz_1e21_V_per_m2": -1.34, "asymmetry": 0.0}, "Co": {"Vzz_1e21_V_per_m2": -7.41, "asymmetry": 0.0, "isotope": "59Co", "quadrupole_coupling_size_MHz": 75.3, "highest_NQR_line_MHz": 16.1}, "Rh": {"Vzz_1e21_V_per_m2": -5.97, "asymmetry": 0.08}, "B": {"Vzz_1e21_V_per_m2": -0.04, "asymmetry": 0.0, "Vzz_axis": "along c (towards a neighbouring Co)", "isotope": "11B", "quadrupole_coupling_size_MHz": 0.041, "highest_NQR_line_MHz": 0.02}}}, "structure": {"cell": {"a": 4.178, "c": 3.994}, "sites": [["Y", "1a", 0, 0, 0], ["Co", "1c", 0.5, 0.5, 0], ["Rh", "2e", 0, 0.5, 0.5], ["B", "1d", 0.5, 0.5, 0.5]], "relaxed_in": "r²SCAN", "starting_structure": "a calculated one from the Alexandria database"}, "ground_state": {"method": "r²SCAN", "program": "dft", "energy_above_hull_meV_per_atom": 44, "magnetic_order": "ferromagnetic"}, "notes_on_the_results": {"notes": ["By Löwdin's projections, B's p orbital along the axis of Vzz holds 0.91 electrons, and the two across it 0.90 each on average. These counts move charge from anions to cations, so they compare only between sites with like neighbours, and to about 0.03 electron. In our tests an imbalance of under 0.2 electron followed the gradient poorly.", "At Y, Co and Rh, a coarser mesh of k-points may change the gradient by up to a quarter, or by 0.04 × 10²¹ V/m² where it is small."]}, "run_times": {"this_property": ["r²SCAN single point with electric field gradients (5 atoms, 5,488 k-points, spin-polarised): 38 s on 16 vCPUs (AMD EPYC).", "r²SCAN single point with electric field gradients (5 atoms, 2,592 k-points, spin-polarised): 67 s on 4 vCPUs (AMD EPYC).", "r²SCAN single point (5 atoms, 1,296 k-points, spin-polarised): 51 s on 4 vCPUs (AMD EPYC).", "Together these used 18 vCPU-minutes."]}}